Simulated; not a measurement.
{"material": "BaOs2P2", "space_group": "I4/mmm (139)", "method": "Plane-wave PAW DFT in our DFT code, on a perfect, fully ordered crystal, which may really be disordered, or stable only at another pressure or temperature. The main method, r²SCAN, relaxed it at 0 K within its space group, and searched its primitive cell for a lower electronic or magnetic state. Its Fermi surface is in r²SCAN, PBEsol, LAK (the meta-GGA of Lebeda, Aschebrock and Kümmel), HSE06 and r²SCAN with spin–orbit coupling, all from that structure and any moments, with no further search. Spin–orbit coupling is left out unless it's named. The interpolated bands were cut into sheets at a row of energies, for a thermal mean at 295 K, and Chambers's formula was summed over the electrons' semiclassical orbits on them, without magnetic breakdown. Except in any section on phonons, the scattering isn't calculated. Every state is assumed to have either the same mean free path λ or the same relaxation time, whose size then cancels from the weak-field Hall coefficient.", "definitions": "The Hall tensor R is that of E = (R B) × J, and is negative for electrons. Its mean is a third of its trace. The Hall density is 1/|eR|, from that mean, and counts the carriers only for a single round pocket. ρλ is the resistivity times an equal path, and its mean is that of the mean conductivity. The Hall mobility is the size of the mean R over the mean resistivity, so in an anisotropic metal it mixes directions. It's left out where the anisotropy is extreme, or puts it above the mobility for every choice of axes. The ballistic conductance is per area of the named plane. x lies along a, y in the plane of a and b, and z at right angles to both.", "tests": "Our tests, as shares of a Hall tensor's largest component (or of 0.5e-10 m³/C, if that is more), for assumed scattering: in the main method, finer meshes and sheets moved about 4,000 metals' tensors at 0 K by a median 0.3%, about one in 100 by over 10%, and the worst by 56%. Our own sum over the triangles stands in for the orbits where the usual sheets failed, where ρλ differs over tenfold between directions, or where the tensors at 0 and 295 K lie very far apart. In PBEsol, VASP with BoltzTraP2 repeated 131 cells of up to 8 atoms within a median 2.5% for equal paths and 5% for equal times, though a tenth were over about 20% off, and the worst 73%. The finer settings moved the mean transverse magnetoresistance at 100 T nm by a median 0.3% of itself and up to 20%, where it's over 0.001%. HSE06's k-mesh is twice as coarse as the others', and neither it nor the phonons' meshes were tested.", "lab_check": "Our Hall coefficients missed their lab check, which was fixed beforehand for equal paths. In 15 nonmagnetic compounds at room temperature, two of them silicides and none an aluminide, the main method's differed from the measured ones by a median 59%, with one sign wrong, and 5 of 14 elements' signs were wrong too. For equal times the compounds' differed by 57%, with no sign wrong. With the phonons' own scattering they differed by 39%, with no sign wrong, in the 14 that gave a value. Most of the measurements are of films or were read off figures, and three doubtful ones were left out. Other studies of three of our worst misses, which we looked for only afterwards, differ from those used by up to tenfold and lie nearer to ours, so these figures may overstate our errors up to twofold.", "series": ["Crystals in I4/mmm with 1 Ba, 2 P and 2 X in the primitive cell: Hall coefficients"], "doubts": ["Some of these results are doubtful; see the notes after them."], "with_the_phonons'_scattering": "Its phonons weren't calculated, so its stability is unchecked too.", "Hall_coefficient_at_295_K_for_assumed_scattering_1e-10_m3_C": {"r²SCAN": {"equal_mean_free_paths": {"field along a": 3.47, "field along c": -0.662, "mean": 2.09}, "equal_relaxation_times": {"field along a": 2.75, "field along c": -5.54, "mean": -0.009}}, "PBEsol": {"equal_mean_free_paths": {"field along a": 3.71, "field along c": -0.024, "mean": 2.47}, "equal_relaxation_times": {"field along a": 3.14, "field along c": -5.53, "mean": 0.252}}, "LAK": {"equal_mean_free_paths": {"field along a": 3.28, "field along c": -0.565, "mean": 2.0}, "equal_relaxation_times": {"field along a": 1.6, "field along c": -4.9, "mean": -0.566}}, "HSE06": {"equal_mean_free_paths": {"field along a": 5.47, "field along c": -2.52, "mean": 2.8}, "equal_relaxation_times": {"field along a": 3.61, "field along c": -9.31, "mean": -0.695}}, "r²SCAN with spin–orbit coupling": {"equal_mean_free_paths": {"field along a": 2.82, "field along c": -0.704, "mean": 1.65}, "equal_relaxation_times": {"field along a": 2.14, "field along c": -4.73, "mean": -0.15}}}, "its_mean_for_equal_paths": {"sign": "All 5 methods with a value have it positive, though they share that assumption.", "range_across_methods_1e-10_m3_C": 1.15, "as_percent_of_their_mean_size": 52.0, "equal_times_give_the_opposite_sign_in": ["LAK", "HSE06", "r²SCAN with spin–orbit coupling"]}, "from_that_mean": {"r²SCAN": {"sign": "as of holes", "Hall_density_1e22_per_cm3": 2.98, "Hall_density_per_atom": 0.602, "Hall_mobility_for_each_nm_of_path_cm2_V_s": 0.892}, "PBEsol": {"sign": "as of holes", "Hall_density_1e22_per_cm3": 2.53, "Hall_density_per_atom": 0.51, "Hall_mobility_for_each_nm_of_path_cm2_V_s": 1.08}}, "by_band_in_r²SCAN_for_equal_paths": {"about": "The bands near the Fermi level, upwards in energy, but for those with next to no part. Two that a screw axis sticks together on a face of the zone count as one.", "bands": [{"percent_of_the_conductivity": 0.4, "part_of_the_mean_Hall_coefficient_1e-10_m3_C": 0.124}, {"percent_of_the_conductivity": 18.1, "part_of_the_mean_Hall_coefficient_1e-10_m3_C": 1.47}, {"percent_of_the_conductivity": 33.2, "part_of_the_mean_Hall_coefficient_1e-10_m3_C": 3.0}, {"percent_of_the_conductivity": 26.0, "part_of_the_mean_Hall_coefficient_1e-10_m3_C": -1.2}, {"percent_of_the_conductivity": 22.3, "part_of_the_mean_Hall_coefficient_1e-10_m3_C": -1.3}]}, "magnetoresistance": {"about": "The rise of the resistivity in a field, in % and to no finer than 0.001, for equal paths. It depends only on the field times the path. A mean is over fields and currents along x, y and z. These values have no lab check.", "transverse_mean": {"r²SCAN": {"100 T nm": 0.5, "1000 T nm": 30.0}, "PBEsol": {"100 T nm": 0.53, "1000 T nm": 29.0}, "LAK": {"100 T nm": 0.59, "1000 T nm": 34.0}, "HSE06": {"100 T nm": 0.5, "1000 T nm": 28.0}, "r²SCAN with spin–orbit coupling": {"100 T nm": 0.43, "1000 T nm": 29.0}}, "longitudinal_mean": {"r²SCAN": {"100 T nm": 0.17, "1000 T nm": 5.0}, "PBEsol": {"100 T nm": 0.17, "1000 T nm": 5.2}, "LAK": {"100 T nm": 0.23, "1000 T nm": 5.8}, "HSE06": {"100 T nm": 0.17, "1000 T nm": 4.8}, "r²SCAN with spin–orbit coupling": {"100 T nm": 0.098, "1000 T nm": 4.0}}, "in_r²SCAN_at_100_T_nm": {"field along x": {"current along x": 0.096, "current along y": 0.091, "current along z": 0.64}, "field along y": {"current along x": 0.091, "current along y": 0.096, "current along z": 0.64}, "field along z": {"current along x": 0.75, "current along y": 0.75, "current along z": 0.31}}}, "Fermi_surface": {"r²SCAN": {"rho_lambda_1e-16_ohm_m2": {"along a": 18.7, "along c": 48.0, "mean": 23.4}, "mean_speed_1e5_m_s": 5.24, "ballistic_conductance_1e15_S_m2": {"(001)": 0.19, "(100)": 0.371, "(110)": 0.358, "(101)": 0.359, "(111)": 0.352}}, "PBEsol": {"rho_lambda_1e-16_ohm_m2": {"along a": 18.8, "along c": 41.0, "mean": 22.9}, "mean_speed_1e5_m_s": 4.91, "ballistic_conductance_1e15_S_m2": {"(001)": 0.212, "(100)": 0.373, "(110)": 0.358, "(101)": 0.362, "(111)": 0.353}}, "LAK": {"rho_lambda_1e-16_ohm_m2": {"along a": 18.3, "along c": 66.9, "mean": 24.1}, "mean_speed_1e5_m_s": 5.31, "ballistic_conductance_1e15_S_m2": {"(001)": 0.158, "(100)": 0.372, "(110)": 0.359, "(101)": 0.358, "(111)": 0.352}}, "HSE06": {"rho_lambda_1e-16_ohm_m2": {"along a": 22.0, "along c": 41.6, "mean": 26.1}, "mean_speed_1e5_m_s": 5.85, "ballistic_conductance_1e15_S_m2": {"(001)": 0.196, "(100)": 0.32, "(110)": 0.31, "(101)": 0.312, "(111)": 0.305}}, "r²SCAN with spin–orbit coupling": {"rho_lambda_1e-16_ohm_m2": {"along a": 17.7, "along c": 56.8, "mean": 22.9}, "mean_speed_1e5_m_s": 5.0, "ballistic_conductance_1e15_S_m2": {"(001)": 0.178, "(100)": 0.387, "(110)": 0.379, "(101)": 0.372, "(111)": 0.371}}}, "at_0_K": {"Hall_coefficient_1e-10_m3_C": {"r²SCAN": {"equal_mean_free_paths": {"field along a": 3.37, "field along c": -0.9, "mean": 1.95}, "equal_relaxation_times": {"field along a": 2.75, "field along c": -5.56, "mean": -0.018}}}, "largest_change_of_a_component_with_finer_meshes_and_sheets_in_r²SCAN": {"equal_mean_free_paths": {"1e-10_m3_C": 0.008, "percent_of_the_largest_component": 0.2}, "equal_relaxation_times": {"1e-10_m3_C": 0.005, "percent_of_the_largest_component": 0.1}}}, "copper_calculated_likewise": {"Hall_coefficient_at_295_K_1e-10_m3_C": {"with_the_phonons'_scattering": {"r²SCAN": -0.399, "PBEsol": -0.389, "RPBE": -0.477}, "equal_mean_free_paths": {"r²SCAN": -0.357, "PBEsol": -0.358, "LAK": -0.35, "HSE06": -0.375}, "equal_relaxation_times": {"r²SCAN": -0.452, "PBEsol": -0.453, "LAK": -0.444, "HSE06": -0.472}}, "transverse_magnetoresistance_at_100_T_nm_percent": {"r²SCAN": 0.027, "PBEsol": 0.027, "LAK": 0.027, "HSE06": 0.028}}, "structure_in_r²SCAN": {"conventional_cell": {"lengths_A": [4.0522, 4.0522, 12.2774], "angles_deg": [90.0, 90.0, 90.0]}, "primitive_vectors_A": [[-2.0261, 2.0261, 6.1387], [2.0261, -2.0261, 6.1387], [2.0261, 2.0261, -6.1387]], "fractional_sites": [["Ba", 0.0, 0.0, 0.0], ["Os", 0.75, 0.25, 0.5], ["Os", 0.25, 0.75, 0.5], ["P", 0.3435, 0.3435, 0.0], ["P", 0.6565, 0.6565, 0.0]]}, "notes_on_the_results": {"doubts": ["In r²SCAN its ρλ differs 2.6-fold between directions, so a polycrystal's Hall coefficient can lie far from this mean."]}, "run_times": ["r²SCAN relaxation of the crystal, with a search for lower electronic states, in our DFT code (5 atoms): 850 s on 32 vCPUs (Intel Xeon).", "r²SCAN Fermi sheets at 295 K, with their orbits in a magnetic field, in our DFT code (5 atoms): 92 s on 16 vCPUs (AMD EPYC).", "r²SCAN Fermi sheets at 0 K, with their orbits in a magnetic field, in our DFT code, 2 runs (5 atoms): 42 to 92 s each on 16 vCPUs (Intel Xeon).", "PBEsol Fermi sheets at 295 K, with their orbits in a magnetic field, in our DFT code (5 atoms): 33 s on 16 vCPUs (AMD EPYC).", "LAK Fermi sheets at 295 K, with their orbits in a magnetic field, in our DFT code (5 atoms): 109 s on 16 vCPUs (Intel Xeon).", "HSE06 Fermi sheets at 295 K, with their orbits in a magnetic field, in our DFT code (5 atoms): 49 s on 16 vCPUs (AMD EPYC).", "r²SCAN with spin–orbit coupling Fermi sheets at 295 K, with their orbits in a magnetic field, in our DFT code (5 atoms): 86 s on 16 vCPUs (AMD EPYC)."]}